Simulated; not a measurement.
{"formula": "MgF2", "space_group": "P4_2/mnm", "property": "a dopant's or impurity's charge states, levels and formation energy", "of": {"defect": "Ba on Mg's site"}, "series": ["Guests on Mg's site in MgF2 (P4_2/mnm)", "Ba on Mg's site in different crystals"], "results": {"r²SCAN": {"method": {"name": "r²SCAN supercell at one k-point, searched from several starting structures in PBEsol, corrected for its size, and set against HSE06's band edges, with the energies of the states that are stable or nearly so from a larger supercell of 192 atoms", "program": "VASP 6.6.1 for the supercells and the alignment of the band edges, and our DFT code for the host's permittivities, gap in HSE06 and competing phases, with our own scripts for the search, the relaxations and the size correction", "known_error": "As it's run here, against 16 measured levels of s and p elements on a site (12 in Si or Ge), this method was 0.09 eV off on average, or 7% of the gap (34% at worst), where guessing mid-gap is 31% off. That passed our mark. It gave no value for 2 more. The tests of the method as it's run here weren't blind: the calculation, and our rules for which values count, were refined after results on those cases had been seen, though nothing was fitted to them. Localised holes have come out as much as 0.8 eV too deep, which for Zn in Ga₂O₃ was 108% of the measured depth. Formation energies were checked only for 8 interstitial 3d metals in Si, and were 0.43 eV (16%) from measured ones on average, and mostly too low.", "formation_energies": "They are VASP's, all shifted by under 0.01 eV, which is our DFT code's difference from it on single points at a charge of 0, each with its own elements. That is because VASP's PAW files here are lighter."}, "values": {"host_band_gap_in_HSE06_eV": 9.47, "stable_charges": [1, 0], "further_charges_may_be_stable": true, "transition_levels": [{"charges": "+1/0", "rests_on": "the carrier's orbital in the distorted cell without it, which avoids self-interaction", "above_valence_band_eV": 1.91, "below_conduction_band_eV": 7.55, "kind": "hole localised at the defect"}], "formation_energy_with_fermi_level_at_valence_band_top_eV": {"+1": 0.95, "0": 2.86}, "formation_energy_with_fermi_level_in_mid_gap_eV": null, "growth_for_these_energies": {"favours_the_defect": "most", "chemical_potentials_from_elements_at_0_K_eV": {"Ba": -1.15, "Mg": 0.0}, "in_equilibrium_with": ["solid Ba₂Mg₇F₁₈ (structure by analogy)"]}, "unpaired_electrons": {"+1": 1, "0": 0}, "capture_of_a_carrier": {"charge_before": 1, "captures": "electron", "zero_phonon_line_eV": 7.55, "relaxation_energy_eV": 2.59, "mean_phonon_energy_meV": 63, "huang_rhys_factor": 40.9, "classical_barrier_to_nonradiative_capture_eV": 2.38, "emission_peak_if_radiative_eV": 4.96, "emission_width_at_300_K_eV": 1.04}}, "bader_charges": {"method": "Bader's partition of r²SCAN's density in our DFT code, on VASP's structures and spins, in units of e. They are usually much smaller than formal charges.", "by_the_cell's_charge": {"0": {"guest": 1.69, "atom_that_it_replaces": 1.8, "nearest_neighbours": [{"element": "F", "count": 6, "mean_charge": -0.88, "in_the_perfect_crystal": -0.9}]}}}, "second_code": {"method": "Our DFT code repeated the stable states in r²SCAN as single points on VASP's structures and spins, with its own PAW files and its own energies of the elements. It then searched each for a lower electronic state, with the spin free and the atoms held. The structures, the band edges, any change in a larger supercell and any hydrogen-like estimate are taken from the first calculation, so those aren't checked. For a localised carrier only the closed shell at its structure was repeated, since its energy is taken from that.", "levels_above_valence_band": {"(+1/0)": {"VASP_eV": 1.91, "dft_eV": 1.92, "difference_as_percent_of_the_gap": 0.0}}, "search_by_charge": {"0": "It found no state more than 0.05 eV lower."}}}, "HSE06": {"method": {"name": "HSE06 supercell at one k-point, with the atoms relaxed from where r²SCAN left them after a search in PBEsol, and corrected for its size, with r²SCAN's changes of energy in a larger supercell of 192 atoms", "program": "Our DFT code, after the semilocal runs in VASP 6.6.1, with our own scripts for the search, the relaxations and the size correction", "known_error": "As it's run here, against 18 measured levels of s and p elements on a site (13 in Si or Ge), this method was 0.08 eV off on average, or 9% of the gap (36% at worst), and mostly too high, where guessing mid-gap is 32% off. That passed our mark. The tests of the method as it's run here weren't blind: the calculation, and our rules for which values count, were refined after results on those cases had been seen, though nothing was fitted to them. It usually binds a localised hole less deeply than the study in r²SCAN does."}, "values": {"host_band_gap_eV": 9.47, "stable_charges": [1, 0], "further_charges_may_be_stable": true, "transition_levels": [{"charges": "+1/0", "above_valence_band_eV": 0.32, "below_conduction_band_eV": 9.15}], "capture_of_a_carrier": {"charge_before": 1, "captures": "electron", "zero_phonon_line_eV": 9.15, "relaxation_energy_eV": 2.69, "mean_phonon_energy_meV": 65, "huang_rhys_factor": 41.4, "classical_barrier_to_nonradiative_capture_eV": 3.87, "emission_peak_if_radiative_eV": 6.46, "emission_width_at_300_K_eV": 1.07}}}, "DD-RSH-CAM": {"method": {"name": "DD-RSH-CAM supercell at one k-point, with the atoms relaxed from where r²SCAN left them after a search in PBEsol, and corrected for its size, with r²SCAN's changes of energy in a larger supercell of 192 atoms", "program": "Our DFT code, after the semilocal runs in VASP 6.6.1, with our own scripts for the search, the relaxations and the size correction", "known_error": "As it's run here, against 16 measured levels of s and p elements on a site (13 in Si or Ge), this method was 0.10 eV off on average, or 10% of the gap (42% at worst), and mostly too high, where guessing mid-gap is 31% off. That passed our mark. It gave no value for 2 more. The tests of the method as it's run here weren't blind: the calculation, and our rules for which values count, were refined after results on those cases had been seen, though nothing was fitted to them. Localised holes have come out over 1 eV too deep, which for Li in MgO is over 150% of the measured depth."}, "values": {"host_band_gap_eV": 14.21, "stable_charges": [1, 0], "further_charges_may_be_stable": true, "transition_levels": [{"charges": "+1/0", "above_valence_band_eV": 3.3, "below_conduction_band_eV": 10.92}], "capture_of_a_carrier": {"charge_before": 1, "captures": "electron", "zero_phonon_line_eV": 10.92, "relaxation_energy_eV": 3.34, "mean_phonon_energy_meV": 70, "huang_rhys_factor": 48.1, "classical_barrier_to_nonradiative_capture_eV": 4.29, "emission_peak_if_radiative_eV": 7.57, "emission_width_at_300_K_eV": 1.22}}}}, "agreement": "The functionals r²SCAN, HSE06 and DD-RSH-CAM agree that this defect can turn positive (a donor level), and that it is stable at a charge of +1 and 0. A level counts here however deep it is, and needn't dope the crystal. Further charges may be stable in each. The one level that can be compared is (+1/0): r²SCAN, HSE06 and DD-RSH-CAM put it 20%, 3% and 23% of the way up their gaps, and differ by 20% of the gap. These results aren't independent: the hybrids start from r²SCAN's structures and spins, or from each other's, and try no other charge, and r²SCAN takes HSE06's band edges.", "explaining_quantities": {"about": "These are for the first supercell, and the charges that came out stable, except those whose energy is only an estimate. Each functional relaxes from the last one's structure, and stops once it's predicted to gain under 8 meV more (16 in r²SCAN, after its first step), so distances may be a few hundredths of an Å off its own minimum, or still the last one's. One k-point can split bonds that should be equal, by as much as 6% for a soft centre in a narrow gap, and so a splitting of that size doesn't show a real distortion. A guest's move off its site may be false too. Orbitals are Kohn–Sham ones at the supercell's one k-point, which misses the band edges, and count from that functional's own valence-band top with no correction for the cell's charge, so they aren't transition levels. The nearest atoms needn't all be bonded.", "host_band_edges_on_r²SCAN's_structure_with_the_mean_potentials_aligned": {"r²SCAN": {"valence_band_top_eV": 0.0, "conduction_band_bottom_eV": 8.05}, "HSE06": {"valence_band_top_eV": -1.13, "conduction_band_bottom_eV": 8.34}}, "host_static_permittivity_in_r²SCAN_principal_values": [4.6, 5.4, 5.4], "r²SCAN": {"moments_and_shares": "within VASP's atomic spheres", "nearest_atoms_of_the_replaced_atom_Å": {"F": [1.98, 1.98, 1.99, 1.99, 1.99, 1.99]}, "by_charge": {"+1": {"nearest_atoms_Å": {"F": [2.39, 2.4, 2.4, 2.51, 2.52, 2.56]}, "guest_off_its_site_Å": 0.39, "largest_move_of_a_host_atom_Å": 0.92, "percent_of_the_trapped_carrier_on_the_guest": 2}, "0": {"nearest_atoms_Å": {"F": [2.37, 2.38, 2.42, 2.42, 2.5, 2.5]}, "guest_off_its_site_Å": 0.23, "largest_move_of_a_host_atom_Å": 0.58, "the_cell's_moment_μB": 0, "highest_filled_orbital": {"eV": 0.13, "percent_on_the_guest": 10}, "lowest_empty_orbital": {"eV": 8.72, "percent_on_the_guest": 2}}}}, "HSE06": {"moments_and_shares": "Hirshfeld's and Voronoi's, in our DFT code", "nearest_atoms_of_the_replaced_atom_Å": {"F": [1.98, 1.98, 1.99, 1.99, 1.99, 1.99]}, "by_charge": {"+1": {"nearest_atoms_Å": {"F": [2.36, 2.37, 2.4, 2.49, 2.5, 2.52]}, "guest_off_its_site_Å": 0.4, "largest_move_of_a_host_atom_Å": 0.91, "the_cell's_moment_μB": 1, "moment_on_the_guest_μB": 0.02, "highest_filled_orbital": {"eV": 0.04, "percent_on_the_guest": 1}, "lowest_empty_orbital": {"eV": 2.25, "percent_on_the_guest": 3}}, "0": {"nearest_atoms_Å": {"F": [2.37, 2.37, 2.41, 2.41, 2.49, 2.49]}, "guest_off_its_site_Å": 0.24, "largest_move_of_a_host_atom_Å": 0.57, "the_cell's_moment_μB": 0, "highest_filled_orbital": {"eV": 0.24, "percent_on_the_guest": 11}, "lowest_empty_orbital": {"eV": 10.17, "percent_on_the_guest": 1}}}}, "DD-RSH-CAM": {"moments_and_shares": "Hirshfeld's and Voronoi's, in our DFT code", "nearest_atoms_of_the_replaced_atom_Å": {"F": [1.99, 1.99, 1.99, 1.99, 1.99, 1.99]}, "by_charge": {"+1": {"nearest_atoms_Å": {"F": [2.39, 2.39, 2.42, 2.48, 2.52, 2.56]}, "guest_off_its_site_Å": 0.35, "largest_move_of_a_host_atom_Å": 0.92, "the_cell's_moment_μB": 1, "moment_on_the_guest_μB": 0.01, "highest_filled_orbital": {"eV": 0.26, "percent_on_the_guest": 12}, "lowest_empty_orbital": {"eV": 8.55, "percent_on_the_guest": 2}}, "0": {"nearest_atoms_Å": {"F": [2.38, 2.4, 2.42, 2.43, 2.48, 2.48]}, "guest_off_its_site_Å": 0.17, "largest_move_of_a_host_atom_Å": 0.56, "the_cell's_moment_μB": 0, "highest_filled_orbital": {"eV": 0.42, "percent_on_the_guest": 15}, "lowest_empty_orbital": {"eV": 14.91, "percent_on_the_guest": 2}}}}}, "structure": {"host": {"relaxed_in": "r²SCAN", "relaxed_by": "our DFT code", "cell": {"a": 4.619, "c": 3.045}, "sites": [["Mg", "2a", 0, 0, 0], ["F", "4f", 0.303, 0.303, 0]], "starting_structure": "a measured one from the Crystallography Open Database"}, "defect_in_r²SCAN": {"supercell_vectors_Å": [[9.239, 0.0, -3.045], [0.0, 4.619, -9.134], [4.619, 9.239, 0.0]], "the_16_nearest_atoms_from_the_guest_by_charge_Å": {"+1": [["F", -1.36, -1.96, -0.12], ["F", -0.81, 0.77, -2.12], ["F", 2.09, 1.18, -0.08], ["F", 1.2, -1.23, -1.83], ["F", 1.26, -1.24, 1.79], ["F", -0.72, 1.22, 2.13], ["F", -2.83, 0.96, -0.12], ["F", -1.17, 2.77, -0.06], ["Mg", 0.36, -0.3, 3.22], ["Mg", 0.28, -0.3, -3.28], ["Mg", -2.37, 2.08, 1.4], ["Mg", -2.17, 2.06, -1.73], ["F", -1.17, -1.56, 2.88], ["F", 1.71, 1.12, 2.96], ["F", 1.74, 1.09, -3.1], ["Mg", -2.15, -2.68, 1.45]], "0": [["F", -1.95, -1.34, 0.01], ["F", 1.5, 1.86, 0.0], ["F", 0.98, -0.83, -2.05], ["F", 0.97, -0.83, 2.06], ["F", -1.13, 1.18, -1.89], ["F", -1.14, 1.19, 1.89], ["F", 1.22, -2.85, 0.0], ["F", 2.97, -1.12, 0.01], ["Mg", -0.13, 0.21, -3.23], ["Mg", -0.15, 0.22, 3.23], ["Mg", 2.28, -2.15, 1.61], ["Mg", 2.29, -2.17, -1.6], ["F", -1.54, -1.23, -3.03], ["F", -1.51, 3.29, 0.01], ["F", -3.29, 1.53, 0.01], ["F", -1.58, -1.21, 3.03]]}}}, "notes": {"on all the methods": ["Charges from +1 to −2 were calculated, in a supercell of 78 atoms whose images lie 9.7 Å apart. There, at one mean-value k-point, away from Γ, VASP relaxed 25 defect structures with PBEsol, and then, with r²SCAN, the best at each charge that the defect held. A relaxation stops, often at its first step in the second functional, once it is predicted to gain under 4 meV more in the first or 8 meV in the second (16 after its first step), and that gain is counted. One that runs out of steps may have up to 50 meV left. The size correction (after Kumagai and Oba) uses a static permittivity of 4.6 to 5.4 by axis. Of the structures in PBEsol, 4 began from random distortions, at a charge of 0. Where PBEsol left other forms near the best there, the lowest few were relaxed in r²SCAN too. That stage found no clearly lower state that is counted.", "An electron that might trap itself beside it wasn't sought.", "Only the nearest neighbours are listed, so longer bonds may be left out.", "Every value leaves out spin–orbit coupling, which in r²SCAN hardly changes the host's gap.", "The host was relaxed with its symmetry kept. On a coarser k-mesh that both codes took, VASP's gap with the supercell's PAW files differs from our DFT code's in HSE06 by −0.035 eV (−0.4%), and in DD-RSH-CAM by −0.087 eV (−0.6%). The conduction-band bottom is set by our DFT code's gap, so depths below it from VASP's cells would change by as much against VASP's own.", "DD-RSH-CAM's share of exact exchange comes from the electronic permittivity in r²SCAN, and wasn't made self-consistent. Fitted to the screening in the random-phase approximation on r²SCAN's bands, its inverse range is 1.53 Å⁻¹.", "The search can still miss a lower structure. In 91 settled defects of a random sample, twelve further random starting structures at each charge that they held lowered the least energy at some Fermi level by over 0.1 eV in 11, in r²SCAN's first supercell. The median of those falls was 0.4 eV (17% of the gap), and the largest 1.9 eV. Counting unstable charges too, 27 of 424 states fell by over 0.1 eV. This record's values include no such further random structures.", "To scale any error here, 0.1 eV is 1.1% of this crystal's gap in HSE06. The tests and other runs of ours that the methods' notes cite mostly used earlier builds of the programs."], "on r²SCAN": ["Aligned by the mean electrostatic potential, HSE06's valence-band top lies 1.13 eV below r²SCAN's, and its conduction-band bottom 0.29 eV above r²SCAN's, whose gap is 8.05 eV with the supercell's settings. Unless it is said below, a deep level stays put while those edges move, so its depth changes by that edge's shift.", "With r²SCAN, VASP also relaxed the states that are stable or nearly so in a larger supercell, of 192 atoms whose images lie 13.1 Å apart, and corrected them likewise. That changed their energies by +0.07 eV at +1 with the hole trapped, +0.09 eV at +1 with the hole trapped in another way and −0.02 eV at 0. The results include those changes, while the structures are the first cell's. Any other charge takes the change of the nearest one that was repeated without a trapped carrier. Counting from the valence-band top, the first cell alone gave (+1/0) at 2.02 eV. A still larger cell might move (+1/0) by up to as much again, either way.", "At the level (+1/0) the hole is localised on a pair of F that were 2.60 Å apart. Its energy is taken from the orbital that it empties, in the distorted cell with that orbital filled, since r²SCAN would spread it out, and moves with the valence-band top from r²SCAN to HSE06.", "At a charge of 0, it has 6 F at 2.37 to 2.50 Å, where Mg had 6 F at 1.99 Å. At a charge of +1 the defect has the localised hole. It is shared by two F, which close from 2.60 to 1.95 Å and hold 56% and 39% of its orbital.", "At a charge of +1 the defect can capture an electron from the conduction-band bottom, which frees 7.55 eV. The atoms then move, by 4.0 amu^½ Å in mass-weighted distance, and give 2.59 eV to phonons, so the emission peaks at 4.96 eV. That relaxation includes its change of −0.01 eV from the first supercell to the larger one in r²SCAN, since that cell changed the two charges' energies unequally. Of the first supercell's 2.60 eV, 0.63 eV is the correction for the cell's size, mostly for the ions' polarisation beyond it. The motion and its forces are only those within the cell. By the forces that set off that motion, the phonons' mean energy is 63 meV, and so the Huang–Rhys factor is 41. That makes the band 0.95 eV wide at half its height in the cold, and 1.04 eV at 300 K. The two states' parabolas cross 2.4 eV up, which is the classical barrier to capture without light. Any error in HSE06's gap passes into these energies. Stiff modes rule the phonons' mean energy, so the Huang–Rhys factor is a lower bound. In our tests of an earlier version of this method in GaN, emission peaks were 0.15 to 0.9 eV too low, or 4 to 26% of its gap.", "The search stops at a charge of +1, though the defect may have more electrons to lose. So a level may be missing, and the formation energy too high where the Fermi level is low. Runs beyond it were made, but some didn't settle or moved atoms too far out for this cell.", "By this method a hole also traps itself in the perfect crystal, by 1.42 eV, so no more than the rest of its depth binds it to the defect.", "These numbers aren't settled, and are only for information. In mid-gap the formation energy came out at 2.86 eV.", "F₂ is taken as no richer than at 1000 K and 1 bar, and all else is at 0 K.", "The supercell's shape and volume were held, and the strain around this Ba reaches its images, so the formation energies may be too high or too low.", "HSE06 often makes so wide a gap too narrow, by a few tenths of an eV or, in the widest, by over 2 eV, so levels may lie further from one edge or both than is given, and one just inside the true gap may be missed. The edges' error also passes into the formation energies of charged states, and of those with a shallow or localised carrier.", "The chemical potentials rest on energies at 0 K in r²SCAN, by our DFT code, of the elements, the host and any competing phases, each relaxed within its symmetry and searched for lower magnetic states in small cells. Those phases were picked from lists of known and predicted crystals by earlier calculations and learned potentials' estimates, so one may have been missed. Unmeasured cells that seem to be only the host with a little of the guest weren't counted.", "The formation energy depends only on the difference between the two chemical potentials, and other pairs may give the same.", "The potentials depend on a compound of which our lists have no measured structure. If it isn't really so stable, the defect would usually cost less."], "on HSE06": ["Our DFT code then relaxed the perfect cell and three of the defect's structures in HSE06, on the same lattice. The perfect cell's atoms hardly moved. The valence-band top and the gap of 9.47 eV are HSE06's by our DFT code for the crystal's own cell, whose atoms were relaxed likewise, but on a k-mesh and with its symmetry kept. That hardly changed the gap.", "At each structure's end our DFT code searched for a lower electronic state, with the net spin free. The atoms were held in that search, so it can miss a state that is lower only once they have moved. For the states that count it found none more than 0.03 eV lower.", "With r²SCAN, VASP also relaxed the states that are stable or nearly so in a larger supercell, of 192 atoms whose images lie 13.1 Å apart, and corrected them likewise. That changed their energies by +0.09 eV at +1 and −0.02 eV at 0. HSE06 wasn't run in that cell, and its energies at those charges are given the same changes. A still larger cell might move a level by up to as much again, either way. Any other charge takes the change of the nearest one that was repeated without a trapped carrier. Where its own hole is spread and not trapped, that state takes the change of the one without it.", "As the Fermi level rises through the gap, the defect's charge goes from +1 to 0. (+1/0) lies 0.32 eV above the valence-band top and 9.15 eV below the conduction-band bottom. No negative state was found to be stable in the gap.", "Counting from the valence-band top, the study from r²SCAN's energies, in the same gap, has (+1/0) at 1.91 eV. That study's energy at a charge of +1 isn't plain r²SCAN's, whose self-interaction tends to spread a carrier. The trapped hole's energy is taken from its orbital, as calculated in the same structure without that carrier.", "At a charge of 0, it has 6 F at 2.37 to 2.49 Å, where Mg had 6 F at 1.99 Å. At a charge of +1, with one unpaired electron and 93% of the atoms' spin on two F, it has 6 F at 2.36 to 2.52 Å, where Mg had 6 F at 1.99 Å, and lies 0.4 Å off the site, and one F atom has moved 0.9 Å away from the defect's site.", "The defect's own relaxation in HSE06 gained 0.04 eV at +1 and 0.01 eV at 0. With self-interaction taken out, the study in r²SCAN traps a hole 1.91 eV from the valence-band top, at a charge of +1. Methods can differ by half an eV or more on such a carrier, even on one structure.", "At a charge of +1 the defect can capture an electron from the conduction-band bottom, which frees 9.15 eV. The atoms then move, by 4.2 amu^½ Å in mass-weighted distance, and give 2.69 eV to phonons, so the emission peaks at 6.46 eV. Of that relaxation, 0.51 eV is the correction for the cell's size, mostly for the ions' polarisation beyond it. The motion and its forces are only those within the cell. By the forces that set off that motion, the phonons' mean energy is 65 meV, and so the Huang–Rhys factor is 41. That makes the band 0.99 eV wide at half its height in the cold, and 1.07 eV at 300 K. The two states' parabolas cross 3.9 eV up, which is the classical barrier to capture without light. Any error in HSE06's gap passes into these energies. Stiff modes rule the phonons' mean energy, so the Huang–Rhys factor is a lower bound. This hybrid's light, as it's calculated here, wasn't checked against measurement.", "The search stops at a charge of +1, though the defect may have more electrons to lose. So a level may be missing where the Fermi level is low. Runs beyond it were made, but some didn't settle or moved atoms too far out for this cell.", "HSE06 often makes so wide a gap too narrow, by a few tenths of an eV or, in the widest, by over 2 eV, so levels may lie further from one edge or both than is given, and one just inside the true gap may be missed.", "The search can miss holes that are trapped on separate anions, and the hybrid was given a further start for them only where its notes say so, on one choice of atoms. So a state with several holes may lie lower than any here, by some tenths of an eV or more, which would move or add levels on the valence band's side."], "on DD-RSH-CAM": ["Our DFT code then relaxed the perfect cell and three of the defect's structures in DD-RSH-CAM, on the same lattice. The perfect cell's atoms moved by up to 0.01 Å, which gained 0.03 eV, and the defect's structures were given the same moves beforehand. The valence-band top and the gap of 14.21 eV are DD-RSH-CAM's by our DFT code for the crystal's own cell, whose atoms were relaxed likewise, but on a k-mesh and with its symmetry kept. That widened the gap by 0.01 eV. DD-RSH-CAM's share of exact exchange falls from 100% at short range to 51% at long range, which is the inverse of the crystal's electronic permittivity, and is half way between at 0.3 Å.", "At each structure's end our DFT code searched for a lower electronic state, with the net spin free. The atoms were held in that search, so it can miss a state that is lower only once they have moved. For the states that count it found none more than 0.03 eV lower.", "With r²SCAN, VASP also relaxed the states that are stable or nearly so in a larger supercell, of 192 atoms whose images lie 13.1 Å apart, and corrected them likewise. That changed their energies by +0.09 eV at +1 and −0.02 eV at 0. DD-RSH-CAM wasn't run in that cell, and its energies at those charges are given the same changes. A still larger cell might move a level by up to as much again, either way. Any other charge takes the change of the nearest one that was repeated without a trapped carrier. Where its own hole is spread and not trapped, that state takes the change of the one without it.", "As the Fermi level rises through the gap, the defect's charge goes from +1 to 0. (+1/0) lies 3.30 eV above the valence-band top and 10.92 eV below the conduction-band bottom. No negative state was found to be stable in the gap.", "Counting from the valence-band top, the study from r²SCAN's energies, in HSE06's gap of 9.5 eV, has (+1/0) at 1.91 eV. That puts (+1/0) 7.55 eV below HSE06's conduction-band bottom. That study's energy at a charge of +1 isn't plain r²SCAN's, whose self-interaction tends to spread a carrier. The trapped hole's energy is taken from its orbital, as calculated in the same structure without that carrier.", "At a charge of 0, it has 6 F at 2.38 to 2.48 Å, where Mg had 6 F at 1.99 Å. At a charge of +1, with one unpaired electron and 97% of the atoms' spin on two F, it has 6 F at 2.39 to 2.56 Å, where Mg had 6 F at 1.99 Å, and lies 0.4 Å off the site, and one F atom has moved 0.9 Å away from the defect's site.", "The defect's own relaxation in DD-RSH-CAM gained 0.11 eV at +1 and 0.03 eV at 0. With self-interaction taken out, the study in r²SCAN traps a hole 1.91 eV from the valence-band top, at a charge of +1. Methods can differ by half an eV or more on such a carrier, even on one structure.", "At a charge of +1 the defect can capture an electron from the conduction-band bottom, which frees 10.92 eV. The atoms then move, by 4.5 amu^½ Å in mass-weighted distance, and give 3.34 eV to phonons, so the emission peaks at 7.57 eV. Of that relaxation, 0.50 eV is the correction for the cell's size, mostly for the ions' polarisation beyond it. The motion and its forces are only those within the cell. By the forces that set off that motion, the phonons' mean energy is 70 meV, and so the Huang–Rhys factor is 48. That makes the band 1.14 eV wide at half its height in the cold, and 1.22 eV at 300 K. The two states' parabolas cross 4.3 eV up, which is the classical barrier to capture without light. Any error in DD-RSH-CAM's gap passes into these energies. Stiff modes rule the phonons' mean energy, so the Huang–Rhys factor is a lower bound. This hybrid's light, as it's calculated here, wasn't checked against measurement.", "The search stops at a charge of +1, though the defect may have more electrons to lose. So a level may be missing where the Fermi level is low. Runs beyond it were made, but some didn't settle or moved atoms too far out for this cell.", "In our tests on seven alkali halides, DD-RSH-CAM's gap was within 0.45 eV of the measured one in five, and 0.8 and 1.3 eV too wide in the two fluorides. So this gap may be too wide, and levels may lie nearer one edge or both than is given.", "The search can miss holes that are trapped on separate anions, and the hybrid was given a further start for them only where its notes say so, on one choice of atoms. So a state with several holes may lie lower than any here, by some tenths of an eV or more, which would move or add levels on the valence band's side."]}, "run_times": ["HSE06 single point, with a search for lower states, in our DFT code, 2 runs (78 atoms): 124 to 225 s each on 8 vCPUs (AMD EPYC, Intel Xeon).", "HSE06 relaxation, with a search for lower states, in our DFT code, 5 runs (78 atoms): 119 to 1,792 s each on 8 vCPUs (AMD EPYC, Intel Xeon).", "HSE06 band edges of the host in our DFT code (6 atoms): 5 s on 16 vCPUs (AMD EPYC).", "HSE06 relaxation of the host's own cell in our DFT code (6 atoms): 10 s on 8 vCPUs (AMD EPYC).", "HSE06 band edges of the host in our DFT code (6 atoms): 11 s on 8 vCPUs (AMD EPYC).", "DD-RSH-CAM single point, with a search for lower states, in our DFT code, 2 runs (78 atoms): 206 to 546 s each on 8 vCPUs (AMD EPYC, Intel Xeon).", "DD-RSH-CAM relaxation, with a search for lower states, in our DFT code, 5 runs (78 atoms): 270 to 7,496 s each on 8 vCPUs (AMD EPYC, Intel Xeon).", "DD-RSH-CAM band edges of the host in our DFT code (6 atoms): 10 s on 16 vCPUs (AMD EPYC).", "DD-RSH-CAM relaxation of the host's own cell in our DFT code (6 atoms): 80 s on 8 vCPUs (Intel Xeon).", "DD-RSH-CAM band edges of the host in our DFT code (6 atoms): 14 s on 8 vCPUs (AMD EPYC).", "HSE06 single point of a reference in our DFT code, 2 runs (1 to 2 atoms): 19 to 24 s each on 8 vCPUs (AMD EPYC).", "r²SCAN single point, with a search for lower states, in our DFT code, 3 runs (78 atoms): 30 to 52 s each on 8 vCPUs (AMD EPYC, Intel Xeon).", "r²SCAN single point of a reference in our DFT code, 2 runs (1 to 2 atoms): 4 to 5 s each on 8 vCPUs (AMD EPYC)."]}